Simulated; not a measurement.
{"material": "amorphous Al₇₉Y₂₁ oxide", "nominal_atomic_percent": {"Al": 31.6, "O": 60.0, "Y": 8.4}, "how_its_cells_were_made": "The learned potential PET-MAD-S 1.6 cooled 6 melts of about 100 atoms (starting temperature 3400 to 4100 K) at 74 to 90 K/ps, with its pressure corrected to DFT's, to 45% of their starting temperature, and then to 300 K in a few ps. VASP, in r²SCAN+rVV10 without spin, then relaxed each glass's atoms and volume at 0 K. Springs kept the hot anions from pairing. So fast a quench leaves more disorder than a real glass has, and the composition may really crystallise or unmix.", "cell": "Number 2 of 6. One cell's values scatter about the glass's.", "atoms_in_the_cell": {"Al": 31, "O": 60, "Y": 9}, "structure": {"method": "A learned potential's quench, last relaxed in r²SCAN+rVV10 by our DFT code.", "cubic_cell_side_angstrom": 10.63, "positions_angstrom": {"Al": [[2.02, 2.63, 8.2], [8.96, 8.58, 8.33], [9.94, 0.79, 9.03], [0.33, 6.03, 3.03], [7.54, 8.57, 2.21], [9.75, 4.42, 5.76], [4.47, 9.47, 2.61], [5.83, 7.69, 4.64], [5.86, 9.28, 0.23], [1.36, 10.16, 0.45], [7.02, 1.24, 10.24], [5.62, 8.66, 7.73], [7.82, 2.11, 7.33], [9.91, 1.77, 4.27], [4.71, 6.34, 8.93], [1.92, 0.63, 2.86], [4.68, 2.04, 3.73], [5.66, 0.95, 6.62], [6.9, 4.65, 4.22], [10.46, 7.13, 5.84], [7.4, 2.55, 2.42], [3.18, 6.68, 3.59], [0.14, 8.59, 2.97], [8.89, 0.07, 1.04], [3.53, 0.28, 8.52], [10.53, 7.26, 0.26], [2.76, 1.57, 5.65], [3.14, 8.35, 10.22], [1.31, 3.29, 3.54], [4.99, 3.25, 8.96], [7.53, 6.91, 9.88]], "O": [[6.34, 8.67, 6.02], [8.08, 4.92, 5.43], [7.36, 7.93, 3.8], [7.32, 4.37, 2.53], [5.61, 2.32, 2.23], [5.97, 5.91, 10.03], [10.34, 8.58, 4.68], [10.33, 0.11, 0.01], [7.62, 10.11, 10.58], [3.61, 2.02, 8.96], [1.7, 4.26, 8.87], [10.58, 5.47, 7.0], [4.91, 10.31, 7.58], [6.15, 9.7, 2.15], [3.82, 5.77, 2.19], [4.51, 1.28, 5.37], [1.23, 7.78, 6.75], [5.38, 0.32, 10.23], [8.11, 1.67, 1.07], [2.36, 0.69, 7.22], [9.91, 10.0, 8.0], [7.35, 0.68, 6.35], [8.28, 2.0, 3.78], [1.94, 0.37, 4.67], [8.17, 5.62, 8.77], [7.21, 8.18, 8.49], [10.28, 5.85, 4.6], [0.11, 3.27, 4.87], [4.02, 8.86, 1.05], [10.04, 7.2, 2.0], [2.57, 9.98, 9.62], [3.92, 3.82, 0.12], [2.99, 2.79, 3.96], [4.32, 8.14, 3.82], [9.24, 7.78, 9.86], [4.46, 4.7, 8.07], [4.89, 8.4, 9.44], [3.86, 0.49, 2.87], [7.0, 7.72, 0.78], [9.01, 9.6, 2.43], [6.16, 2.83, 10.21], [5.83, 5.95, 4.88], [0.14, 5.59, 10.51], [1.14, 9.79, 2.25], [2.13, 1.05, 1.05], [9.0, 7.8, 6.69], [6.0, 2.49, 7.52], [2.97, 5.83, 5.17], [0.53, 1.79, 2.97], [0.42, 2.07, 8.71], [1.57, 7.29, 3.21], [1.34, 8.26, 0.17], [9.89, 0.47, 5.39], [9.07, 3.26, 7.01], [5.71, 3.36, 4.5], [3.04, 6.66, 9.51], [8.3, 1.52, 8.94], [2.56, 3.12, 6.56], [1.12, 4.6, 2.43], [5.04, 7.0, 7.34]], "Y": [[4.33, 4.32, 5.81], [7.28, 6.33, 6.91], [4.12, 1.67, 0.69], [10.01, 4.29, 8.85], [8.3, 9.62, 5.13], [2.22, 5.1, 0.4], [2.12, 5.91, 7.37], [0.86, 9.93, 6.26], [5.53, 4.8, 1.21]]}}, "density": {"method": "The volume that VASP's r²SCAN+rVV10 gave after the learned potential's quench.", "known_error": "It was 4% from the measured density (root mean square) in 45 oxide glasses and dense films.", "g_per_cm3": 3.59}, "thermal_conductivity": {"method": "Calculated by the harmonic theory of Allen and Feldman, in r²SCAN+rVV10 without spin, by our plane-wave PAW DFT code. That relaxed the cell's atoms again at its volume, to 0.003 eV/Å, and found its force constants by perturbation theory, at 500 eV and Γ. They were interpolated to 4×4×4 wavevectors, with the long-ranged forces of the Born charges. A mode's diffusivity sums its couplings to the others by the heat flux, and we gave that sum's delta function a Gaussian's standard deviation of 1.4 meV, which is four spacings of the lower half of the modes. The modes have Bose–Einstein statistics, and the structure is frozen at every temperature. Anharmonicity, the long free paths of sound waves, any electrons' heat and a film's interfaces are left out.", "known_error": "It usually reads low, and it failed its check on films. For about 55 bulk oxide glasses at room temperature, it gave a median 0.8 of the measured value, and 0.65 to 1.1 for eight in ten. About a quarter of those were measured as diffusivities, which we multiplied by our own heat capacities. For 19 oxide and nitride films the median was 0.8 too, but that range was 0.5 to 1.6, and it predicted the changes between one laboratory's films no better than assuming none. In–Zn and In–Ga–Zn oxides read 0.45 to 0.75, and no oxide of Hf or Zr could be checked. Other temperatures are nearly unchecked, and the cold values can be much lower still, as Si₃N₄'s was at 100 K.", "at_300_k_w_per_m_k": 1.13, "along_x_y_and_z_at_300_k_w_per_m_k": [1.19, 1.08, 1.12], "by_temperature_w_per_m_k": {"100 K": 0.467, "150 K": 0.708, "200 K": 0.893, "250 K": 1.03, "300 K": 1.13, "400 K": 1.26, "500 K": 1.34, "600 K": 1.38}}, "dielectric_response": {"method": "Perturbation theory in r²SCAN+rVV10 by our DFT code, on a shifted 2×2×2 mesh, with the ions' part from the harmonic modes at Γ. One soft mode can dominate that part in a cell.", "known_error": "These weren't themselves checked against measurements. In 356 oxide cells both constants were a median 2% above those of a method in VASP, whose static constant erred by about 25% against measured oxides. That one was 1.6 to 1.8 times too high for five of nine films with much La or Zr, and only 0.4 to 0.6 of the four highest measured constants, those of Nb₂O₅, SrTa₂O₆, LaLuO₃ and a bismuth borate.", "electronic_dielectric_constant": 3.01, "static_dielectric_constant": 9.96, "mean_born_charges_e": {"Al": 2.72, "O": -1.94, "Y": 3.54}}, "run_times": ["r²SCAN+rVV10 relaxation, perturbation theory with a field and Allen–Feldman sums in our DFT code (100 atoms): 443 s on 16 vCPUs (AMD EPYC)."]}